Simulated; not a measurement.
{"step": "PH2* → PH* + H*", "face": "NiSi(111)", "about": "Part of a network of reactions for the thermal atomic layer deposition of NiSi on itself. The slab was cut from the crystal at rev-vdW-DF2's lattice (a = 5.156, b = 3.364, c = 5.600 Å), and is 8.2 Å thick, with its lowest 57% of atoms held and Ni and Si outermost. In rev-vdW-DF2 it had the lowest surface energy, by only 1 to 3%, of 39 endings of 9 low-index faces that aren't polar, each in its smallest cell, at chemical potentials midway between those of the film's equilibria with its two neighbouring solids. In rev-vdW-DF2's tests of this slab with Cl, CO and an adatom, a finer k-mesh than the energies' moved an energy of adsorption by up to 0.01 eV (0.8%), a wider cell (where the site was the same) by 0.009 eV (0.7%), and more held layers by 0.03 eV (2.3%), where the percentages are of those energies' mean size.", "method": "Plane-wave PAW DFT in our DFT code. rev-vdW-DF2 made the structures and vibrations, from starts that learned potentials proposed, and r²SCAN+rVV10, optB88-vdW and RPBE are single points on those structures. optB88-vdW is close kin to rev-vdW-DF2, so their agreement shows little, and RPBE has no dispersion, so it binds large fragments too weakly. A star marks what is adsorbed. Each fragment is alone in its cell on a clean face, where a film that grows is crowded and rough. Energies are electronic, with no zero-point energy unless they say so. The slab is Ni42Si48, with its lowest 51 atoms held, in a cell of 1.16 nm² by 25 Å, with a dipole correction. Its k-mesh is 2×2 shifted for structures and 3×3 shifted for energies, which are extrapolated from a Gaussian smearing of 0.2 eV. Each energy had a search for lower electronic states. rev-vdW-DF2's also tested for a magnet, and the other methods have spin only where it found one. Wavenumbers are with the slab held still, so by the reduced mass the stretch of a bond to one of its atoms is too low, by up to about half where that atom is much the lighter. Reactants and products are each at their lowest found, and apart, from runs that aren't among those timed here. Atoms count as bonded within 1.22 times the sum of their covalent radii plus 0.1 Å, and hollows of different stacking aren't told apart.", "search": "The learned potential PET-MAD began 18 scans and 40 guesses with the bonds half made, and refined the lowest, which it also tried at 24 other places. Another learned potential climbed from 32 copies of the lowest tops. DFT tried 2 of the lowest paths, and a lower one may exist. Moves between sites and conformers are taken to be faster than the step. One calculator jumped between all these structures, which is the likely cause of any warning on its trajectory's energy.", "known_errors": ["Against 15 barriers of small molecules on Ru, Rh, Ir and NiAl, derived from measurements (three are those of functionals that match molecular beams, one of them RPBE), the mean absolute error was 0.41 eV (46% of the mean size) in rev-vdW-DF2, 0.50 (55%) in r²SCAN+rVV10, 0.35 (39%) in optB88-vdW and 0.16 (18%) in RPBE. On average rev-vdW-DF2 put the 7 from the gas 0.56 eV (77%) too low, the 5 splittings on the surface 0.29 eV (31%) too low and the 3 recombinations 0.28 eV (22%) too high. In rev-vdW-DF2, 29 differences between them of over 0.2 eV (0.87 on average) were 58% off, and 86% had the right sign. So rev-vdW-DF2 missed our pass mark (0.2 eV and 25%, with differences under 50% off and 85% right in sign). RPBE met it. Trends between faces are barely tested. No measured case had a halogen, a precursor or a large ligand, or was on Mo or a silicide.", "A random 162 steps were searched again on PET-MAD alone, about three times as hard and from another seed. In rev-vdW-DF2 its top was over 0.1 eV lower (about 14% of a typical barrier) in 24, and that much higher in 11. Only 10 of the lower ones were converged saddles that lead to the products, and those were at most 0.5 eV lower.", "As a test of the program alone, VASP made r²SCAN+rVV10 single points on the same structures for 1099 steps of smaller fragments without spin. Its barriers differed from our DFT code's by a mean 0.004 eV (0.6% of their mean size), and by at most 0.03."], "outcome": "The top is a saddle that was converged on DFT's forces, with a negative curvature along its mode. DFT relaxations from its two sides gave the structures before and after it. Those could stop at 0.05 eV/Å, so either may be a shelf and no true minimum.", "top_above_the_reactants_eV": {"rev-vdW-DF2": 0.27, "r²SCAN+rVV10": 0.23, "optB88-vdW": 0.35, "RPBE": 0.42, "range": "0.19 eV, 60% of their mean size (0.12 eV without RPBE)"}, "reaction_energy_eV": {"rev-vdW-DF2": -0.53, "r²SCAN+rVV10": -0.66, "optB88-vdW": -0.46, "RPBE": -0.45, "range": "0.21 eV, 40% of their mean size (0.20 eV without RPBE)", "signs": "agree"}, "rates": {"about": "By transition-state theory, at kT/h over the highest in free energy of the top and the two sides, with no tunnelling, diffusion or count of equivalent paths. Where two fragments meet, a constant is per site, and is to be multiplied by both coverages. The adsorbate's atoms vibrate harmonically on a rigid slab, with imaginary modes and those under 50 cm⁻¹ raised to that, which understates the entropy of what is loosely bound.", "°C": [200, 300, 400], "forward": {"rev-vdW-DF2_zero_point_change_to_the_top_eV": -0.09, "rev-vdW-DF2_prefactor_over_the_top_at_300_°C_per_s": "2.3e+12", "log10_rate_constant_per_s": {"rev-vdW-DF2": [10.4, 10.8, 11.0], "r²SCAN+rVV10": [10.9, 11.2, 11.4], "optB88-vdW": [9.5, 10.1, 10.4], "RPBE": [8.8, 9.4, 9.9], "range": [2.1, 1.8, 1.5], "range_without_RPBE": [1.4, 1.1, 1.0]}}, "backward": {"rev-vdW-DF2_zero_point_change_to_the_top_eV": -0.06, "rev-vdW-DF2_prefactor_over_the_top_at_300_°C_per_s": "4.5e+12", "log10_rate_constant_per_s": {"rev-vdW-DF2": [4.7, 6.1, 7.1], "r²SCAN+rVV10": [3.9, 5.4, 6.5], "optB88-vdW": [4.6, 6.0, 7.0], "RPBE": [4.0, 5.5, 6.6], "range": [0.8, 0.7, 0.6], "range_without_RPBE": [0.8, 0.7, 0.6]}}}, "in_rev-vdW-DF2": {"apart": {"PH2*": "P to 1 Ni and 1 Si", "H*": "H to 1 Si", "PH*": "P to 2 Ni and 3 Si"}, "along_the_path": {"before": {"eV_against_the_top_on_the_structures_mesh": -0.11, "parting_P1–H3_Å": 1.44, "bonded": "P to 1 Ni and 1 Si"}, "top": {"eV_against_the_top_on_the_structures_mesh": 0.0, "parting_P1–H3_Å": 1.6, "bonded": "P to 1 Ni and 2 Si; H to 1 Si"}, "after": {"eV_against_the_top_on_the_structures_mesh": -0.5, "parting_P1–H3_Å": 2.92, "bonded": "P to 1 Ni and 2 Si; H to 1 Si"}}, "at_the_top": {"bonds_to_the_slab_Å": {"P1–Ni(s)": [2.25], "P1–Si(s)": [2.33, 2.5], "H3–Si(s)": [1.89]}, "own_bonds_Å": {"P1–H2": 1.43, "P1–H3": 1.6}, "bader_charge_e": -0.55, "bader_charges_e": {"P1": 0.09, "H2": -0.41, "H3": -0.23}, "work_function_eV": {"clean": 4.92, "with_it": 4.62}, "d_band_centre_of_the_bonded_atoms_when_clean_eV": -2.02, "largest_move_of_a_slab_atom_Å": 0.78, "wavenumbers_cm-1": "165i 240 260 413 571 628 745 1055 2255", "structure_Å": "P1 0.00 0.00 0.94; H2 -0.40 0.20 2.30; H3 1.48 -0.58 1.18; Si(s) 0.58 1.86 -0.33; Si(s) -0.39 -2.16 -0.26; Ni(s) -1.90 -0.30 -0.23; Si(s) 2.87 -1.06 0.00"}}, "notes_on_the_results": {"doubts": ["The top moves an atom of the slab by 0.78 Å, so it doesn't simply lie on the face as that was cut."]}, "run_times": ["a search for a fragment's poses with the learned potential PET-MAD (93 atoms): 132 s on 16 vCPUs (AMD EPYC).", "a search for a step's saddles with the learned potential PET-MAD (93 atoms): 1,015 s on 16 vCPUs (AMD EPYC).", "rev-vdW-DF2 search for a saddle and its ends in our DFT code, with the learned potential PET-MAD choosing the steps (93 atoms): 698 s on 16 vCPUs (AMD EPYC).", "rev-vdW-DF2 relaxation of a slab in our DFT code (90 atoms): 40 s on 16 vCPUs (AMD EPYC).", "rev-vdW-DF2 single point on a slab in our DFT code, with a search for lower electronic states, 3 runs (90 to 93 atoms): 27 to 363 s each on 16 vCPUs (AMD EPYC).", "r²SCAN+rVV10 single point on a slab in our DFT code, with a search for lower electronic states, 2 runs (90 to 93 atoms): 126 to 253 s each on 16 vCPUs (AMD EPYC).", "optB88-vdW single point on a slab in our DFT code, with a search for lower electronic states, 2 runs (90 to 93 atoms): 44 to 87 s each on 16 vCPUs (AMD EPYC).", "RPBE single point on a slab in our DFT code, with a search for lower electronic states, 2 runs (90 to 93 atoms): 29 to 59 s each on 16 vCPUs (AMD EPYC, Intel Xeon).", "searches for saddles and their ends with a learned potential, and not DFT (93 atoms): 17 s on one shared H100.", "rev-vdW-DF2 force constants of an adsorbate by finite differences in our DFT code (93 atoms): 282 s on 16 vCPUs (AMD EPYC)."]}